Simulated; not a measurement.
{"molecule": "W(vinyl)Cl5", "what": "The cross section and rate for the ionisation of pentachloro(vinyl)tungsten by electrons, with its polarisability, in the gas", "formula": "C2H3Cl5W", "ligands": {"vinyl": "vinyl"}, "about": "Each species is calculated as one molecule in vacuum, in its lowest form found. Molecules are chosen to fill series, and some have never been made.", "series": ["The ions of WCl5X, in the gas"], "method": {"structure": "The lowest form found of the neutral, a singlet, from starts that the learned potential OrbMol-v2 proposed. It was relaxed in ωB97X-D3(BJ), in PySCF.", "cross_section": "The binary-encounter-Bethe (BEB) model of Kim and Rudd (Phys. Rev. A 50, 3954), a formula with no fitted constant, on the binding and kinetic energies of Hartree–Fock orbitals from PySCF 2.15.1. Those are in def2-TZVP. The level with the largest share (98%) of the orbital that ωB97X-D3(BJ)'s ion lacks is moved to ωB97M-V's vertical ionisation energy, as is any that lies above that, and the others keep Hartree–Fock's energies, which are often too deep. The rates depend strongly on those levels, so they're rougher than the peak. It's the total over all the ions that a collision gives, but leaves out excitation followed by autoionisation. Orbitals of like energies are listed together. Atoms beyond Ne have that basis uncontracted, and SBKJC core potentials, after Huo and Kim (Chem. Phys. Lett. 319, 576). Ionisation from those cores is left out.", "on_G₀W₀'s_levels": "The same sum, on ωB97X-D3(BJ)'s orbitals in that basis, with their binding energies from PySCF's G₀W₀ (density-fitted, by analytic continuation), and with no level moved. Each estimates a band of the photoelectron spectrum, without spin–orbit coupling, though beyond about 20 eV a real band often breaks up into satellites. Levels that DFT puts deeper than 40 eV only keep DFT's energies, and are marked so. A level's make-up is Löwdin's, in the free atoms' orbitals.", "dipole_and_polarisability": "ωB97M-V without its VV10 term, in PySCF, with all electrons in x2c-TZVPPall and diffuse functions. The polarisability is the electronic part alone, from the dipole in small static fields."}, "checks_against_measurements": ["On 1 measured peak cross section of a transition metal's compound, BEB on Hartree–Fock's levels is off by 0.30 Å² (2.0%), but that is too few to judge. BEB on G₀W₀'s levels is off by 9.7%.", "The rates, and the cross sections away from the peak, aren't checked.", "On 23 measured first photoelectron bands of transition metals' compounds (mostly closed shells), G₀W₀ is off by a mean of 0.25 eV (2.6%) and at most 0.7 eV, which passes the limit of 5% that was set beforehand. Their deeper levels aren't checked.", "On 16 measured polarisabilities (of hydrides, halides, three metallocenes and OsO4), ωB97M-V is off by a mean of 0.31 Å³ (3.6%), which passes the limit of 6% that was set beforehand, as do its trends. It had no case like this one, so this counts as unchecked."], "vertical_ionisation_energy_eV": {"ωB97M-V": 10.08, "PBE0-D3(BJ)": 9.91, "r²SCAN-D4": 9.7, "B2GP-PLYP-D3(BJ)": 10.04}, "Hartree–Fock_orbitals_[binding_eV,kinetic_eV,electrons]": [[10.9, 28.6, 2, "moved to the ionisation energy"], [11.5, 30.5, 2], [12.0, 26.0, 2], [12.1, 28.7, 2], [12.7, 25.2, 6], [13.0, 24.2, 2], [13.7, 25.1, 2], [14.5, 24.6, 4], [15.3, 23.4, 4], [15.6, 26.6, 2], [15.8, 21.9, 2], [16.6, 27.4, 2], [17.0, 26.6, 2], [17.4, 33.7, 2], [18.2, 26.5, 2], [22.3, 33.9, 2], [28.9, 36.8, 2], [29.4, 19.8, 2], [30.0, 16.2, 6], [31.0, 14.5, 2], [59.3, 50.5, 6], [100.1, 37.1, 2], [306.6, 435.9, 4]], "BEB_cross_section_Å²": {"12 eV": 0.322, "15 eV": 2.47, "20 eV": 7.93, "30 eV": 15.6, "50 eV": 22.0, "70 eV": 23.3, "100 eV": 22.6, "200 eV": 17.7, "500 eV": 10.3, "1000 eV": 6.22}, "its_peak": {"eV": 73, "Å²": 23.3}, "BEB_rate_coefficient_for_Maxwellian_electrons_m³_per_s": {"kT = 2 eV": {"value": 3.6e-16, "with_the_methods'_highest_and_lowest_ionisation_energies": [3.6e-16, 4e-16]}, "kT = 3 eV": {"value": 3.6e-15, "with_the_methods'_highest_and_lowest_ionisation_energies": [3.6e-15, 3.8e-15]}, "kT = 5 eV": {"value": 2.7e-14, "with_the_methods'_highest_and_lowest_ionisation_energies": [2.7e-14, 2.8e-14]}, "kT = 10 eV": {"value": 1.5e-13, "with_the_methods'_highest_and_lowest_ionisation_energies": [1.5e-13, 1.6e-13]}}, "on_G₀W₀'s_levels": {"G₀W₀_levels_[binding_eV,kinetic_eV,electrons,make-up]": [[10.4, 30.0, 2, "75% C 2p, 23% Cl 3p"], [10.4, 30.9, 2, "73% Cl 3p"], [11.0, 26.4, 2, "100% Cl 3p"], [11.0, 29.5, 2, "75% Cl 3p"], [11.6, 25.5, 6, "96% Cl 3p"], [11.8, 24.5, 2, "98% Cl 3p"], [12.4, 25.7, 2, "74% Cl 3p"], [13.0, 25.5, 2, "86% Cl 3p"], [13.3, 24.3, 2, "93% Cl 3p"], [13.8, 24.5, 4, "60% Cl 3p, 27% W 5d"], [14.0, 26.7, 2, "63% Cl 3p"], [14.2, 23.0, 2, "68% Cl 3p, 31% W 5d"], [14.8, 27.9, 2, "65% Cl 3p, 23% W 5d"], [15.2, 26.9, 2, "61% Cl 3p"], [15.2, 34.0, 2, "41% C 2p, 22% Cl 3p"], [16.2, 26.6, 2, "59% C 2p, 21% H 1s"], [19.5, 34.4, 2, "30% C 2s, 30% C 2p"], [24.5, 40.2, 2, "60% C 2s"], [24.9, 16.7, 6, "92% Cl 3s"], [25.2, 16.2, 2, "85% Cl 3s"], [25.8, 14.4, 2, "76% Cl 3s"], [53.1, 50.4, 6, "98% W 5p", "DFT's"], [89.1, 37.5, 2, "97% W 5s", "DFT's"], [280.3, 435.4, 4, "99% C 1s", "DFT's"]], "BEB_cross_section_Å²": {"12 eV": 0.779, "15 eV": 4.26, "20 eV": 11.1, "30 eV": 20.0, "50 eV": 26.6, "70 eV": 27.7, "100 eV": 26.5, "200 eV": 20.4, "500 eV": 11.7, "1000 eV": 7.04}, "its_peak": {"eV": 68, "Å²": 27.7}, "BEB_rate_coefficient_for_Maxwellian_electrons_m³_per_s": {"kT = 2 eV": 6.1e-16, "kT = 3 eV": 5.6e-15, "kT = 5 eV": 3.8e-14, "kT = 10 eV": 2e-13}, "agreement": "Its first level, at 10.36 eV, is 3% above ωB97M-V's vertical ionisation energy. Its peak is 19% above that on Hartree–Fock's levels, and its rate at kT = 3 eV is 55% above theirs."}, "in_ωB97M-V": {"dipole_moment_D": 2.12, "mean_polarisability_Å³": 23.0}, "atoms_in_ωB97X-D3(BJ)_Å": "W 0.000 0.000 0.000; C 1.300 -1.345 -2.619; C 0.360 -1.142 -1.719; H 2.246 -0.815 -2.571; H 1.156 -2.047 -3.435; H -0.592 -1.692 -1.792; Cl 2.149 0.721 -0.513; Cl 0.306 1.475 1.718; Cl 0.718 -1.857 1.080; Cl -2.110 -0.598 0.637; Cl -0.981 1.430 -1.457", "run_times": ["ωB97X-D3(BJ) relaxations of a neutral species, with its vibrations, and its single points in four functionals and with spin–orbit coupling, and its ions at that structure, its Hartree–Fock orbitals and its dipole in small fields, in PySCF (11 atoms): 2,834 s on 8 vCPUs (AMD EPYC).", "ωB97X-D3(BJ) single points of a neutral and its cation, with the neutral's Hartree–Fock orbitals and G0W0 levels, in PySCF (11 atoms): 291 s on 8 vCPUs (AMD EPYC)."]}